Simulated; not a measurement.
{"material": "amorphous Si₄O₅N₂", "defect": "F in place of O", "method": "These results are calculated by density functional theory, in the hybrid HSE06 unless a key names another functional. The film is modelled by 6 periodic cells, with no surface, which were chosen from 32 for a low energy, a wide gap and few dangling bonds. First learned NEP potentials quenched them from the melt at about 4 K/ps and a chosen density, with springs against gas molecules, and the learned PET-MAD-S 1.6 annealed those. r²SCAN then aged each by keeping whichever of over 100 local disturbances lowered it, and r²SCAN+rVV10 relaxed it to zero stress. Plain r²SCAN then relaxed its atoms once more. Each site is a random O atom of a cell. The film only relaxes about the defect, and isn't melted or annealed with it, so an impurity that was there during growth may be bonded otherwise. Our plane-wave PAW DFT code relaxed each charge at fixed volume and spin, first in r²SCAN (500 eV) from distorted starts and from the neighbouring charges' structures, and then in HSE06 (450 eV) from the best of those, at the k-point (¼, ¼, ¼), with Γ too for the band edges. Spin–orbit coupling and zero-point motion are left out. Charged cells have Kumagai and Oba's correction, and vertical levels that of Gake et al., both in our own code, with the film's dielectric constants from perturbation theory in r²SCAN, at Γ in one to three of its cells.", "known_error": "In our tests, mostly on vacancies, H and main-group guests in oxides and nitrides, a site's thermodynamic level in HSE06 moved by 0.05 eV in VASP at the same structures (root mean square), by 0.2 in a cell four times as large, and by 0.2 with 60% more starts, which moved a mean of six sites by 0.1. Most hardly moved, and a few by 1 eV or more. Those starts moved HSE06's vertical levels by 0.4 eV, and formation energies in both HSE06 and r²SCAN by 0.2, apart from two sites in Si₃N₄. Where we compared them, HSE06's gaps of such cells lay from about 1.5 eV under measured ones (SiO₂ and AlN) to about 1 over (Nb₂O₅), so whether a level near an edge is in a real film's gap isn't settled.", "check_against_measurements": "We found no measured level of an identified defect in an amorphous nitride. In HSE06, eleven vertical levels in amorphous oxides were 0.9 eV from measured absorption, photoemission and detrapping energies (root mean square), which misses our bar of 0.6, though an absorption also has the attraction that these leave out. The error in a change was 1.2 eV, against 2.1 for predicting none. HSE06's thermodynamic levels in two silicate glasses failed against redox potentials in melts: under 80% of pairs were in order, and changes were worse than predicting none. A melt compensates each charge and these cells don't, and the errors follow the defect's charge, by about 1 eV for each unit.", "warnings": ["Some of these results are doubtful; see the notes after them."], "definitions": "A level is the Fermi level at which two relaxed charges are equal in energy, whatever barrier lies between them. A vertical level keeps the atoms of its first charge, and has no attraction between electron and hole. Each method's edges are its own highest filled and lowest empty levels of the same cell with nothing added. They can be tail states, and they and the film's own traps can lie on the miscoordinated atoms that a fast quench leaves. U is the level at which a charge gains an electron less that at which it loses one. It is given only at sites where every carrier is on or beside the defect, so its mean needn't be the difference of the mean levels. A carrier counts as spread if under about half of it lies in a sphere of 15 atoms' volume. So small a cell can't hold a shallow, hydrogen-like state. A state with no unpaired electron is spin-restricted. Each method has its own state of each charge, which is the lowest that it found, except that one with a spread carrier has to be 0.7 eV lower to count, and one with a carrier trapped elsewhere 0.5 eV. Charges that weren't tried can be lower, as the film itself can trap further carriers. A bond is any contact within 0.45 Å of the covalent radii's sum that no third atom bridges at over 80°. Formation energies have the Fermi level at the method's own valence edge, and exchange atoms with F₂ molecules and O₂ molecules. They leave out what the glass itself gained, where undoing the defect shows a gain. An atom's spin or share is that in its Voronoi cell.", "charges_tried": ["+1", "0", "−1"], "site": "6 of 6", "place_angstrom": [3.54, 6.96, 7.78], "bonds_of_the_O_that_was_there_in_r2scan": "Si at 1.60, Si at 1.60 Å", "the_host_cells_atoms_by_number_of_bonds_in_r2scan": {"N": {"2": 1, "3": 19}, "O": {"2": 50}, "Si": {"3": 1, "4": 39}}, "structure_before_relaxing_made_from_the_r2scan_host": {"lattice_angstrom": [[11.639, 0.125, -0.219], [0.125, 11.409, -0.137], [-0.219, -0.137, 11.221]], "positions_angstrom": {"N1": [8.12, 10.41, 4.03], "N2": [9.36, 0.56, 6.52], "N3": [5.11, 6.68, 9.82], "N4": [4.92, 9.62, 1.82], "N5": [10.39, 4.58, 4.05], "N6": [7.69, 3.04, 0.42], "N7": [8.94, 5.2, 1.93], "N8": [-0.1, 7.8, 9.24], "N9": [3.77, 2.01, 8.81], "N10": [6.03, 2.82, 7.15], "N11": [2.62, 10.43, 1.35], "N12": [6.72, 1.04, 2.52], "N13": [0.15, 7.5, 0.45], "N14": [10.82, 1.34, 8.37], "N15": [5.14, 2.8, 1.83], "N16": [5.77, 8.65, 4.25], "N17": [9.09, 8.79, 10.3], "N18": [6.52, 9.17, 8.76], "N19": [7.24, 10.09, 6.27], "N20": [10.32, 3.21, 6.05], "O21": [1.63, 0.79, 9.92], "O22": [9.0, 10.52, 8.47], "O23": [10.14, 2.74, 1.54], "O24": [1.78, 6.83, 2.58], "O25": [3.99, 0.15, 11.02], "O26": [11.39, 1.98, 3.76], "O27": [6.8, 8.66, 0.02], "O28": [10.94, 6.97, 2.81], "O29": [6.47, 1.94, 9.36], "O30": [1.51, 8.33, 7.02], "O31": [6.81, 4.61, 9.1], "O32": [7.72, 3.83, 5.15], "O33": [6.71, 7.11, 2.31], "O34": [9.65, 4.24, 10.77], "O35": [1.25, 3.5, 5.06], "O36": [3.26, 4.7, 9.05], "O37": [4.26, 7.05, 2.67], "O38": [3.21, 3.71, 6.64], "O39": [8.88, 7.87, 1.41], "O40": [0.13, 2.66, 10.81], "O41": [3.2, 2.75, 0.05], "O42": [8.24, 10.43, 1.23], "O43": [1.72, 5.82, 6.23], "O44": [9.09, 5.71, 6.29], "O45": [4.17, 9.08, 10.32], "O46": [1.31, 2.94, 8.44], "O47": [11.62, 4.85, 1.42], "O48": [5.34, 0.11, 7.84], "O49": [7.44, 6.06, 0.03], "O50": [4.67, 9.39, 6.62], "O51": [8.29, 7.85, 5.11], "O52": [3.16, 5.06, 4.18], "O53": [0.12, 10.09, -0.1], "O54": [5.31, 2.63, 4.48], "O55": [4.01, 0.62, 3.23], "O56": [0.45, 9.22, 2.4], "O57": [0.14, 0.42, 1.9], "O58": [3.25, 4.86, 1.61], "O59": [8.62, 7.87, 7.78], "O60": [3.39, 7.6, 5.29], "O61": [9.38, 0.69, 2.84], "O62": [10.71, 7.83, 6.32], "O63": [7.2, 1.27, 5.3], "O64": [5.22, 4.52, -0.13], "O65": [11.38, 10.12, 7.49], "O66": [0.38, 5.12, 10.25], "O67": [3.37, 9.87, 4.19], "O68": [2.34, 6.84, 10.17], "O69": [8.63, 2.96, 8.0], "Si70": [11.46, 4.39, -0.17], "Si71": [0.51, 1.89, 9.44], "Si72": [4.17, 3.78, 0.84], "Si73": [3.1, 5.95, 2.8], "Si74": [10.68, 1.49, 2.4], "Si75": [2.38, 4.53, 5.5], "Si76": [6.56, 2.73, 5.54], "Si77": [10.83, 8.68, 10.42], "Si78": [4.06, 10.2, 0.36], "Si79": [3.13, 1.33, 10.28], "Si80": [7.97, 6.51, 1.48], "Si81": [9.78, 2.12, 7.2], "Si82": [5.96, 10.03, 7.37], "Si83": [7.32, 9.12, 4.83], "Si84": [7.12, 3.17, 8.47], "Si85": [9.25, 4.4, 5.37], "Si86": [10.52, 5.41, 2.57], "Si87": [3.54, 6.28, 9.24], "Si88": [11.34, 3.29, 4.67], "Si89": [5.46, 8.11, 2.62], "Si90": [0.43, 7.6, 2.13], "Si91": [8.14, 11.36, 5.52], "Si92": [6.05, 5.34, 10.33], "Si93": [9.06, 3.79, 0.85], "Si94": [4.32, 8.9, 5.12], "Si95": [8.29, 9.09, 8.79], "Si96": [2.52, 7.18, 6.57], "Si97": [2.87, 3.36, 8.21], "Si98": [8.32, 9.03, 0.45], "Si99": [0.73, 6.69, 10.3], "Si100": [0.03, 8.41, 7.64], "Si101": [8.13, 11.3, 2.59], "Si102": [9.18, 7.32, 6.36], "Si103": [0.88, 10.41, 1.33], "Si104": [5.59, 8.34, 9.97], "Si105": [10.26, 11.23, 7.73], "Si106": [6.69, 2.3, 1.39], "Si107": [5.2, 1.7, 3.16], "Si108": [5.31, 1.65, 8.22], "Si109": [3.7, 10.49, 2.74], "F110": [3.54, 6.96, 7.78]}}, "gap_in_hse06_ev": 5.7, "gap_in_r2scan_ev": 4.69, "levels": [{"charges": "+1/0", "above_valence_edge_in_hse06_ev": 3.72, "below_conduction_edge_in_hse06_ev": 1.98, "above_valence_edge_in_r2scan_ev": 2.92, "notes_on_hse06": ["Here the spin changes on the atoms beside the F, and hardly on the F itself."]}, {"charges": "0/−1", "above_valence_edge_in_hse06_ev": 4.47, "below_conduction_edge_in_hse06_ev": 1.23, "above_valence_edge_in_r2scan_ev": 3.82, "notes_on_hse06": ["Here a carrier lies mainly on the film's atoms beyond the defect's first neighbours at charge −1, in a trap that the film has anyway or that the defect made."]}], "vertical_levels": [{"from_charge": "0", "to_charge": "+1", "above_valence_edge_in_hse06_ev": 0.53, "below_conduction_edge_in_hse06_ev": 5.17}, {"from_charge": "0", "to_charge": "−1", "above_valence_edge_in_hse06_ev": 5.84, "below_conduction_edge_in_hse06_ev": -0.14, "notes_on_hse06": ["Here it lies within the conduction band."]}], "states_in_hse06": [{"charge": "+1", "unpaired_electrons": 0, "lowest_of_the_charges_tried_at_fermi_levels": "below 3.72 eV", "formation_energy_in_hse06_ev": -1.32, "formation_energy_in_r2scan_ev": -0.6, "correction_included_in_hse06_ev": 0.36, "bonds_of_the_added_F": "Si at 1.71, Si at 1.75 Å", "other_minima": [{"uncorrected_energy_over_this_in_hse06_ev": 0.28, "unpaired_electrons": 0}], "unpaired_electrons_tried_in_either_method": [0], "starts": {"HSE06": 2, "r²SCAN": 9}, "largest_force_ev_per_angstrom": 0.022}, {"charge": "0", "unpaired_electrons": 1, "carriers": "on or beside the defect", "lowest_of_the_charges_tried_at_fermi_levels": "above 3.72 eV and below 4.47 eV", "formation_energy_in_hse06_ev": 2.4, "formation_energy_in_r2scan_ev": 2.32, "bonds_of_the_added_F": "Si at 1.57 Å", "atoms_with_most_spin": [{"atom": "Si96", "spin": 0.67, "from_the_added_atom_angstrom": 2.8, "bonds": "O at 1.62, O at 1.63, O at 1.63 Å"}], "other_minima": [{"uncorrected_energy_over_this_in_hse06_ev": -0.33, "unpaired_electrons": 1, "carriers": "some trapped elsewhere in the film"}], "unpaired_electrons_tried_in_either_method": [1], "starts": {"HSE06": 2, "r²SCAN": 16}, "largest_force_ev_per_angstrom": 0.023, "relaxed_positions_of_atoms_that_moved_over_0.15_angstrom": {"O43": [1.6, 5.81, 6.08], "Si96": [1.81, 7.38, 5.7]}}, {"charge": "−1", "unpaired_electrons": 0, "carriers": "some trapped elsewhere in the film", "lowest_of_the_charges_tried_at_fermi_levels": "above 4.47 eV", "formation_energy_in_hse06_ev": 6.87, "formation_energy_in_r2scan_ev": 6.13, "correction_included_in_hse06_ev": 0.65, "bonds_of_the_added_F": "Si at 1.58 Å", "trapped_pairs": [{"what": "a pair of electrons", "mainly_on": [{"atom": "Si106", "share": 0.51, "from_the_added_atom_angstrom": 6.8, "bonds": "N at 1.84, N at 1.96, N at 1.99 Å"}]}], "other_minima": [{"uncorrected_energy_over_this_in_hse06_ev": 0.37, "unpaired_electrons": 2}, {"uncorrected_energy_over_this_in_hse06_ev": 2.58, "unpaired_electrons": 2}], "unpaired_electrons_tried_in_either_method": [0, 2], "starts": {"HSE06": 3, "r²SCAN": 25}, "largest_force_ev_per_angstrom": 0.023, "relaxed_positions_of_atoms_that_moved_over_0.15_angstrom": {"N1": [7.95, 10.48, 3.94], "N3": [5.29, 6.46, 10.08], "N6": [7.11, 3.95, 0.34], "N7": [8.87, 5.36, 1.9], "N8": [0.0, 7.7, 9.32], "N12": [6.74, 1.28, 2.39], "N15": [4.96, 2.94, 1.86], "N20": [10.29, 3.14, 5.88], "O23": [9.56, 2.67, 1.41], "O24": [1.76, 6.94, 2.78], "O25": [3.83, -0.06, 10.93], "O26": [11.41, 2.27, 3.37], "O27": [6.84, 8.86, 0.04], "O29": [6.68, 1.99, 9.28], "O30": [1.6, 8.28, 7.2], "O31": [6.99, 4.68, 8.98], "O33": [6.63, 7.13, 2.12], "O34": [9.49, 4.24, 10.74], "O35": [1.15, 3.66, 5.05], "O36": [3.3, 4.73, 8.82], "O37": [4.25, 6.88, 2.65], "O38": [3.14, 3.47, 6.62], "O39": [8.86, 8.13, 1.55], "O40": [-0.07, 2.58, 10.76], "O41": [2.92, 2.56, 0.18], "O42": [8.34, 10.67, 1.15], "O43": [1.92, 5.78, 6.49], "O45": [4.17, 8.87, 10.41], "O47": [11.44, 4.72, 1.42], "O48": [5.44, 0.09, 7.97], "O49": [7.85, 6.45, -0.2], "O52": [3.19, 5.13, 4.35], "O57": [-0.11, 0.45, 1.76], "O58": [2.78, 4.69, 1.88], "O61": [9.36, 0.75, 3.05], "O62": [10.81, 7.72, 6.35], "O64": [4.4, 4.7, -0.05], "O68": [2.42, 6.57, 10.42], "O69": [8.68, 2.95, 7.81], "Si70": [11.3, 4.31, -0.19], "Si72": [3.74, 3.69, 1.03], "Si73": [3.0, 5.91, 2.93], "Si74": [10.46, 1.58, 2.26], "Si78": [3.98, 10.06, 0.36], "Si80": [8.03, 6.74, 1.4], "Si81": [9.81, 2.04, 7.05], "Si84": [7.2, 3.22, 8.34], "Si87": [3.75, 5.67, 10.06], "Si88": [11.29, 3.38, 4.52], "Si92": [6.57, 5.2, 10.48], "Si93": [8.74, 4.01, 0.8], "Si96": [2.65, 7.19, 6.7], "Si98": [8.36, 9.23, 0.47], "Si99": [0.79, 6.59, 10.41], "Si101": [8.05, 11.5, 2.54], "Si104": [5.64, 8.19, 10.06], "Si106": [6.23, 2.24, 0.72], "Si107": [5.28, 1.82, 3.07], "F110": [3.76, 7.09, 7.82]}}], "notes_on_the_results": {"warnings": ["HSE06 often shares a hole between two O in silica, as at five of our six sites of Al there, where spin resonance finds it on one."]}}